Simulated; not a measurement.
{"formula": "Sc2Mg2PtAuZn2", "space_group": "P-4m2", "property": "optical response and colour of a metal", "method": {"name": "r²SCAN", "program": "dft", "known_error": "In our tests on 21 metals, its reflectance near 633 nm missed the measured one by 4 percentage points in the median, but by 19 to 28 in copper, TiN and AuAl₂, and in an earlier test by 38 in VN."}, "notes": ["The spectrum is that of independent particles, without local fields or spin–orbit coupling. The free electrons' damping isn't calculated, but taken as 0.1 eV. The transitions between bands are smeared by 0.1 eV, and their lifetimes, which would smooth peaks and dips, are left out.", "A reflectance is a flat surface's at normal incidence, and the colour is that of its mirror reflection in daylight. They and ε are means over polarisations. The film is free-standing and has that mean ε, and the sunlight is AM1.5G. The sphere is far smaller than the wavelength, and a value for a range is a mean over photon energy. The dip is the lowest clear local minimum from 390 to 750 nm, and its place is only rough.", "The lowest plasmon is taken as the first energy at which ε₁ rises through zero with an ε₂ under 2, or under 5 if that zero is sharp. The strongest peak of energy loss can lie far higher. Over 8 eV ε₁ often grazes zero, so the plasmon can be many eV wide, and another zero could have counted. Its energy hasn't been tested against measurement."], "structure": {"cell": {"a": 4.609, "c": 6.556}, "sites": [["Sc", "2g", 0, 0.5, 0.2425], ["Mg", "2g", 0, 0.5, 0.7535], ["Pt", "1a", 0, 0, 0], ["Au", "1c", 0.5, 0.5, 0.5], ["Zn", "1b", 0.5, 0.5, 0], ["Zn", "1d", 0, 0, 0.5]], "relaxed_in": "r²SCAN", "starting_structure": "a calculated one from the Open Quantum Materials Database"}, "values": {"unscreened_plasma_energy_of_free_electrons_eV": 5.41, "polarisation_of_plasmon_and_onset": "none, as they are those of the mean ε", "lowest_plasmon_eV": 12.81, "interband_onset_eV": null, "reflectance_percent": {"450 nm": 34, "550 nm": 44, "633 nm": 59, "650 nm": 63}, "permittivity_at_633_nm": {"ε1": -5.7, "ε2": 7.0}, "dip_in_reflectance": {"wavelength_nm": 460, "reflectance_percent": 34}, "interband_ε2": {"0.5 eV": 40, "0.75 eV": 69, "1 eV": 34, "1.25 eV": 20, "1.5 eV": 11, "2 eV": 6.7, "3 eV": 9.6, "5 eV": 7.3}, "plasmonic_quality_−ε1/ε2_at_633_nm": 0.82, "colour_CIELAB": {"L*": 73, "a*": 7, "b*": 13, "C*": 14}, "sunlight_absorbed_by_an_opaque_piece_percent": 35, "daylight_through_a_10_nm_film_percent": 47, "width_of_hyperbolic_range_eV": 0.0, "absorption_of_a_small_sphere_in_water_um2_per_um3": {"400 to 700 nm": 26, "700 to 1350 nm": 4.4}, "mean_interband_ε2_from_800_to_2500_nm": 37}, "ground_state": {"method": "r²SCAN", "program": "dft", "energy_above_hull_meV_per_atom": 28, "magnetic_order": "none"}, "notes_on_the_results": {"notes": ["The mean ε₁ first rises through zero at 2.52 eV, but with an ε₂ of 7.5 that is too damped to count as a plasmon. The lowest zero that is sharp, or has little loss, is the plasmon at 12.81 eV.", "Up to 8 eV, the mean ε₂ of the transitions between bands has local peaks of 75 at 0.7 eV, 13 at 3.5 eV and 9.5 at 5.4 eV. It is already over 1 at 0.3 eV, the lowest energy that is looked at, so no onset is given. A clear window, in which it stays under 1 just above the plasmon, is looked for only where the plasmon lies under 5 eV.", "Between 0.5 and 5 eV, a small sphere of it in water absorbs with its most prominent peak at 2.07 eV, where its cross-section for each volume is 30 μm² per μm³ and ε is −3.7 + 7.2i. By 5 eV that cross-section has risen further, to 57. The sphere's plasmon needs ε₁ near −3.5 and a small ε₂."]}, "run_times": {"this_property": ["r²SCAN single point with independent-particle optics (8 atoms, 490 k-points, 245-point k-mesh for the optics, 111 bands, k·p interpolation between the k-points): 74 s on 4 vCPUs (AMD EPYC)."]}}